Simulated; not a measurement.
{"formula": "Hg3BeSe4", "space_group": "I-42m", "property": "band gap", "method": {"name": "HSE06, without phonons or spin–orbit coupling, but for the values that name the coupling", "program": "dft"}, "notes": ["The change that spin–orbit coupling makes to the gap is from HSE06 made self-consistent with it.", "In our tests on 16 gaps under 4 eV, HSE06 with the coupling was 0.2 eV narrower than measured on average, and it can be 1 eV narrower in an ionic crystal.", "The remaining notes are on the crystal's structure and ground state.", "The ground state's two gaps alone don't show whether spin–orbit coupling has inverted the bands."], "values": {"band_gap_eV": 0.8, "gap_type": "direct", "valence_top_at": "Γ", "conduction_bottom_at": "Γ", "least_direct_gap_eV": 0.8, "band_gap_with_spin_orbit_eV": 0.68, "least_direct_gap_with_spin_orbit_eV": 0.68}, "structure": {"cell": {"a": 5.893, "c": 11.668}, "sites": [["Hg", "2a", 0, 0, 0], ["Hg", "4d", 0, 0.5, 0.25], ["Be", "2b", 0, 0, 0.5], ["Se", "8i", 0.2189, 0.2189, 0.3887]], "relaxed_in": "r²SCAN+rVV10", "starting_structure": "a calculated one from the Alexandria database"}, "ground_state": {"method": "r²SCAN+rVV10", "program": "dft", "energy_above_hull_meV_per_atom": 37, "band_gap_eV": 0.3, "band_gap_with_spin_orbit_eV": 0.2, "magnetic_order": "none"}, "notes_on_the_results": {"on_the_method": {"known_error": "In our tests on 27 semiconductors to which it gave under 1 eV, HSE06 missed the measured gap by 0.2 eV on average."}}, "run_times": {"this_property": ["HSE06 single point with band energies, 2 runs (8 atoms, 75 k-points): 35 s (bands at 1 k-point) and 50 s (bands at 3 k-points) on 16 vCPUs (AMD EPYC).", "HSE06+SOC single point (8 atoms, 75 k-points): 4.1 min on 16 vCPUs (Intel Xeon).", "HSE06+SOC single point with band energies (8 atoms, 75 k-points, bands at 3 k-points): 2.8 min on 32 vCPUs (AMD EPYC).", "Together these used 3.0 vCPU-hours."]}}